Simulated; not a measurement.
{"formula": "CaLa2ZrO6", "space_group": "R-3", "property": "refractive index and optical absorption", "method": {"name": "r²SCAN by independent particles, moved to HSE06's gap, without excitons, local fields, phonons or spin–orbit coupling", "program": "dft", "known_error": "In our tests on 54 crystals with direct gaps over 1.2 eV, it missed the refractive index measured below the gap by 3% on average, while Abbe numbers were about a quarter too high, and absorption near the edge was often only half the measured."}, "notes": ["r²SCAN misplaces the f levels of La, so the transitions from or to them are unreliable.", "Coordinates of k are in the reciprocal axes of the conventional cell.", "The remaining notes are on the crystal's structure and ground state.", "The gap in r²SCAN is typically 20 to 30% too narrow, by our tests."], "structure": {"cell": {"a": 5.985, "c": 14.381}, "sites": [["Ca", "3a", 0, 0, 0], ["La", "6c", 0, 0, 0.2661], ["Zr", "3b", 0, 0, 0.5], ["O", "18f", 0.04, 0.2999, 0.5868]], "relaxed_in": "r²SCAN", "starting_structure": "a calculated one from the Alexandria database"}, "values": {"refractive_index_at_long_wavelengths": 1.99, "electronic_permittivity": 3.98, "refractive_index_at_589_nm": 2.03, "refractive_index_at_589_nm_by_polarisation": {"across c": 2.05, "along c": 1.99}, "birefringence_at_long_wavelengths": 0.053, "birefringence_at_589_nm": 0.056, "abbe_number": 40, "onset_of_direct_absorption_at_1_per_μm_eV": 6.09, "onset_above_band_gap_eV": 0.18, "onset_of_direct_absorption_at_10_per_μm_eV": 6.2, "direct_absorption_at_589_nm_per_μm": 0, "efficiency_of_an_ideal_solar_cell_0.5_μm_thick_by_direct_absorption_percent": 0.0}, "ground_state": {"method": "r²SCAN", "program": "dft", "energy_above_hull_meV_per_atom": 39, "magnetic_order": "none"}, "notes_on_the_results": {"notes": ["Every transition is moved up by 1.17 eV, which makes the least direct gap 5.97 eV, as in HSE06. The band gap in HSE06 is 5.91 eV, and without phonons nothing is absorbed between the two.", "The transition across r²SCAN's least direct gap, at the zone-boundary point k = (0.5, 0, 0.5), is forbidden or nearly so: its Kane energy 2|p|²/m is under 0.01 eV. The first transition at that point whose mean Kane energy is 1 eV or more lies 0.77 eV higher.", "The polarisations' onsets lie close together: their spread, from where one reaches 1 per μm to where all do, is 0.03 eV.", "Up to 13 eV, the mean ε₂, smoothed, has peaks of 6.1 at 7.3 eV and 6.2 at 9.9 eV.", "The onsets share the error of HSE06's gap. In our tests on crystals other than halides to which it gave 4 to 6 eV, HSE06 missed 14 measured band gaps by 0.4 eV on average, nearly always too narrow, and 28 edges of absorption by as much, either way."]}, "run_times": {"this_property": ["HSE06 single point with band energies (10 atoms, 50 k-points, bands at 5 k-points): 14 s on 16 vCPUs (AMD EPYC).", "r²SCAN single point with independent-particle optics, 2 runs (10 atoms, 5×5×5 k-mesh): 11 s (1 k-point for the optics, 55 empty bands) and 2.1 min (66 empty bands) on 4 vCPUs (AMD EPYC).", "Together these used 13 vCPU-minutes."]}}